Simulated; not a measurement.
{"formula": "Si3N4", "space_group": "P31c", "property": "pair of antisites", "of": {"defect": "N and Si on each other's sites", "ends_as": "another defect, in which an exchanged atom lies far from the site that it was given", "charge": 0}, "method": {"name": "r²SCAN supercell, relaxed in a fixed cell", "program": "dft", "known_error": "It wasn't checked against measurement; in seven tests a larger cell changed it by up to 0.34 eV, and may change it by more where the two atoms aren't neighbours or leave their sites."}, "notes": ["Two nearby atoms of unlike elements, from among N and Si, were exchanged in a supercell of 84 atoms that repeats every 9.6 Å, and all atoms were relaxed in the fixed cell.", "Only the neutral defect was calculated, though in a crystal with a gap a charged one may cost less.", "An element's sites are numbered in the order in which the structure lists them.", "The remaining notes are on the crystal's structure and ground state.", "The gap in r²SCAN is typically 20 to 30% too narrow, by our tests."], "values": {"energy_to_exchange_two_nearby_atoms_eV": 10.47}, "structure": {"cell": {"a": 7.752, "c": 5.619}, "sites": [["Si", "6c", 0.082, 0.5125, 0], ["Si", "6c", 0.0863, 0.8328, 0.2922], ["N", "2a", 0, 0, 0.2928], ["N", "2b", "1/3", "2/3", 0.9445], ["N", "6c", 0.0034, 0.6852, 0.0386], ["N", "6c", 0.0455, 0.3902, 0.2727]], "relaxed_in": "r²SCAN", "starting_structure": "a calculated one from the Materials Project"}, "ground_state": {"method": "r²SCAN", "program": "dft", "energy_above_hull_meV_per_atom": 0, "magnetic_order": "none"}, "notes_on_the_results": {"notes": ["The cheapest pair that stays exchanged is N1–Si2 (1.73 Å), whose exchange takes 10.47 eV.", "The exchanged Si ends 0.9 Å and the exchanged N ends 0.9 Å from the site that it was given, so the energy is that of what the swap turns into, and not of a plain pair of antisites. The distances that shorten by 0.4 Å or more, to under 3.6 Å, are 1 N–Si from 2.84 to 1.87 Å, 1 Si–Si from 3.30 to 2.66 Å, 1 N–Si from 2.81 to 2.28 Å, 2 N–Si from 3.07 to 2.59 Å, 1 Si–Si from 4.05 to 3.29 Å, 1 N–Si from 3.60 to 2.79 Å and 5 more, which may include new bonds. Besides, 1 N and 1 Si move by 0.9 Å.", "The crystal's gap in r²SCAN is 5.34 eV, and the swap leaves 4.0 electrons in it, about 0.6 eV above the valence band, and 2.0 empty states in it, about 4.0 eV above the valence band, and 2.0 empty states in it, about 4.6 eV above the valence band. Further empty levels lie down to about 0.1 eV under the conduction band.", "A learned potential (PET-OMat) gave DFT its first guesses. It also pushed the atoms around this pair to look for other minima, and the lowest that it reached in that way led DFT to a higher form. Also relaxed: N1–Si2 (1.73 Å) from a pushed guess, 0.05 eV higher; N4–Si1 (1.75 Å), 0.18 eV higher; N3–Si2 (1.72 Å), 0.57 eV higher; N2–Si1 (1.73 Å), 1.12 eV higher; N3–Si1 (3.12 Å), 7.13 eV higher; N3–Si1 (2.88 Å), 7.99 eV higher. N4–Si1 (1.74 Å) doesn't count, since on relaxing one of the two atoms goes back to its own site. N3–Si1 (1.74 Å) and N3–Si2 (1.74 Å) don't count, since in that potential one of the two atoms goes back to its own site. Further pairs were relaxed only with that potential, which puts N4–Si2 (1.74 Å), N1–Si1 (4.30 Å), N1–Si1 (4.45 Å) and 4 more higher, though it can misrank them. The relaxation kept any symmetry that the pair has, which may be all that stops its atoms from going back."]}, "run_times": {"this_property": ["The learned potential PET-OMat, relaxations of a supercell with an antisite pair, 2 runs (84 atoms): 1.8 min (2 defect positions) and 2.2 min (14 defect positions) on 16 vCPUs (AMD EPYC).", "r²SCAN relaxation in a fixed cell, 10 runs (84 atoms, 2×2×2 k-mesh): from 41 s (4 steps) to 9.4 min (24 steps) on 16 vCPUs, summing to 22 min.", "r²SCAN single point, 19 runs (84 atoms): from 24 s (3×3×3 k-mesh) to 3.4 min (2×2×2 k-mesh, spin-polarised) on 16 vCPUs, summing to 21 min.", "r²SCAN single point, 2 runs (28 atoms): 6 s (24 k-points) and 11 s (81 k-points) on 4 vCPUs (AMD EPYC).", "Together these used 13 vCPU-hours.", "Its runs, timed or not, include those on the perfect crystal."]}}